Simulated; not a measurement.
{"formula": "PaHTeSe", "space_group": "R3m", "property": "electric field gradients and quadrupole couplings", "method": {"name": "r²SCAN+rVV10", "program": "dft", "known_error": "In our tests on 74 crystals, 83 quadrupole couplings of various elements lay typically 10% from the measured ones, and within 25% four times in five, though small ones can be far off."}, "notes": ["The gradients are for atoms at rest. Vzz is the tensor's principal value of largest size. A coupling is the size of eQVzz/h, for the isotope's tabulated quadrupole moment Q (Stone, IAEA, INDC(NDS)-0833, 2021). The gradients are calculated with harder PAW data than usual, which can change the gradients at elements other than Pa by about a tenth.", "Spin–orbit coupling is left out, which can move the gradients at and beside Pa and Te. In our tests it moved some heavy elements' by next to nothing, and Bi's in Bi₂Se₃ by over half.", "Our tests had no ²H.", "The remaining notes are on the crystal's structure and ground state.", "Few compounds of Pa have been made, so a missing competing phase is likelier than usual.", "Without spin–orbit coupling, a narrow gap in r²SCAN+rVV10 of a compound of Sb, Te, Hg or Tl can be too wide as well as too narrow.", "With spin–orbit coupling a gap in r²SCAN+rVV10 is usually too narrow, so it needn't be nearer the real one than the gap without."], "structure": {"cell": {"a": 3.942, "c": 20.938}, "sites": [["Pa", "3a", 0, 0, 0], ["H", "3a", 0, 0, 0.3371], ["Te", "3a", 0, 0, 0.7646], ["Se", "3a", 0, 0, 0.5846]], "relaxed_in": "r²SCAN+rVV10", "starting_structure": "a calculated one from the Alexandria database"}, "values": {"sites": {"Pa": {"Vzz_1e21_V_per_m2": 15.8, "asymmetry": 0.0, "Vzz_axis": "along c"}, "H": {"Vzz_1e21_V_per_m2": -0.52, "asymmetry": 0.0, "isotope": "2H", "quadrupole_coupling_size_MHz": 0.036, "highest_NQR_line_MHz": 0.027}, "Te": {"Vzz_1e21_V_per_m2": -0.38, "asymmetry": 0.0}, "Se": {"Vzz_1e21_V_per_m2": 2.49, "asymmetry": 0.0}}}, "ground_state": {"method": "r²SCAN+rVV10", "program": "dft", "energy_above_hull_meV_per_atom": 0, "magnetic_order": "none"}, "run_times": {"this_property": ["r²SCAN+rVV10 single point with electric field gradients (4 atoms, 400 k-points, 800 eV cutoff): 1.7 min on 4 vCPUs (Intel Xeon)."]}}